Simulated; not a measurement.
{"title": "Br₂ breaking its Br–Br bond, on bare amorphous HfO₂", "sort": "an etchant's dissociation", "process": "chemical etching, by neutral molecules or atoms in a vacuum, with no ions, light or solvent", "equation": "the surface + Br₂(g) → Br (on 1 Hf and 1 O) + Br (on 1 Hf)", "notation": "A star marks an atom that is bound to the rest of the solid, a dot a dangling bond, and (g) one molecule or atom in the gas.", "surface": "bare amorphous HfO₂.", "molecules": ["Br₂, bromine"], "series": [{"series": "A molecule breaks one of its bonds on a bare surface (the surface: bare amorphous HfO₂)", "what_changes": "the etchant", "here": "Br₂"}, {"series": "A molecule breaks one of its bonds on a bare surface (the etchant: Br₂)", "what_changes": "the surface and its site", "here": "bare amorphous HfO₂"}], "method": {"slab": "The slab was cut from a glass that the learned potential PET-MAD-S 1.6 quenched from the melt, and that r²SCAN+rVV10 relaxed to zero stress. Its lower part is held, and carries three split water molecules. That potential placed the water, and annealed the slab, and r²SCAN+rVV10 then chose among several forms. For this record DFT relaxed all but the 49 held atoms of the slab's 93 (Hf₂₈H₆O₅₉), in a periodic cell of 11.05 by 10.82 Å at 92° (1.19 nm²) that is 27.5 Å high.", "dft": "Plane-wave PAW DFT, with a cutoff of 540 eV (around which the plane waves fade out), the Γ point alone, Gaussian smearing of 0.01 eV and a dipole correction. Each gas is one molecule in a box, at the same cutoff. Structures were converged on r²SCAN+rVV10's own forces, to 0.03 eV/Å unless a doubt says otherwise, by our optimiser, in which a learned potential only chooses the next point. Each energy is then a single point with a search for lower electronic states, magnetic ones included. The values in HSE06-D3(BJ), rev-vdW-DF2, RPBE and ωB97M-V are such single points on r²SCAN+rVV10's structures, and not those methods' own minima or saddles. RPBE has no dispersion term, so can put a state that dispersion binds, as it does a large adsorbed molecule, far too high.", "search": "Paths were searched with the potential PET-MAD (PET-MAD-S 1.6, learned from r²SCAN without spin), with D3(BJ) added. From 16 choices of reacting atoms it relaxed 336 poses with the bonds half made, tried to climb from 48 of them to saddles, and drove the bonds from 30 other starts, and found 31 paths, repeats included. 4 of the lowest paths were then tried in DFT. The record gives one that runs downhill from the gas if there is one, and otherwise the lowest, preferring those without side reactions. Each saddle has a negative curvature in DFT, and was followed down on both sides. A lower path, or another reaction altogether, may exist. Any barrier between the gas and the path's start wasn't searched for in DFT. Beside those counts, a second search from 40 new starts, with another learned potential, offered DFT one further path. The lowest product was sought from poses of the whole gas, and then by 649 relaxations in another learned potential, with the fragments set down at random sites or as in like cases' products. DFT relaxed 4 of the forms that those searches gave. The times that are listed leave out those searches' runs on the potentials.", "zero_point_terms": "They are harmonic, from the vibrations of 10 atoms at and around the reacting bonds, with all the others held.", "warnings": "The optimiser's points go through the program's interface for dynamics, which can warn of a trajectory's energy whenever the search jumps to an unrelated structure. A real change of electronic state at a given structure shows against its single point, and is then listed as a doubt."}, "known_errors": ["This sort of step hasn't been checked against measurements. Where 17 saddles from the same search were set against experiments, mostly for small molecules on silicon and metals, r²SCAN+rVV10's energy from the gas was off by 0.38 eV on average (70% of their mean size), and too low in 16.", "In a random 44 steps with a whole barrier, a harder search from another seed moved that by a mean 0.04 eV (3%), and lowered no highest saddle by over 0.05 eV, but in two it found only a barrier 0.3 or 0.5 eV (5 or 48%) higher. Of eight with a partial or stray path, it lowered one by 1.05 eV (75% of those barriers' mean). Of 11 with no barrier, it gave a saddle in one. ", "Energies are electronic ones, extrapolated to no smearing, with no zero-point, thermal or entropy terms and no spin–orbit coupling. They hold for this slab and coverage, and the slab's size wasn't varied for this case.", "The usual search tries only some starts, at nearby pairs of sites, so for a dissociation it can miss a much easier route, such as an attack from another side or by a farther atom."], "doubts": ["This is one patch of 1.2 nm² of one glass, whose sites differ from each other and from other patches'.", "Some of these results are doubtful; see the notes after them."], "reacting_bonds": {"mechanism_searched": "One Br–Br bond parts. The halves were drawn towards open atoms of the surface, but are free to end anywhere, or to part further.", "site_and_mechanism": "with Br drawn to Hf and Br to O", "bonds_to_break": ["Br94–Br95"], "pairs_that_the_search_drew_together": ["Hf55–Br94", "O72–Br95"]}, "outcome": "One saddle was found on the path. The lowest product found is Br (on 1 Hf) + Br (on 1 O).", "values": [{"quantity": "barrier", "definition": "The energy of the saddle less that of the path's start.", "eV": {"r²SCAN+rVV10": 0.16, "HSE06-D3(BJ)": 0.07, "rev-vdW-DF2": 0.25, "RPBE": 0.27, "ωB97M-V": -0.13}, "agreement": "The slab's 4 methods with dispersion disagree on the sign, and span 0.38 eV, or 238% of r²SCAN+rVV10's value.", "zero_point_term_to_add_eV": {"r²SCAN+rVV10": 0.0}}, {"quantity": "saddle's energy from the gas", "definition": "The energy of the saddle less that of the reactants apart. It's negative where the saddle lies below the gas's level.", "eV": {"r²SCAN+rVV10": -1.0, "HSE06-D3(BJ)": -0.99, "rev-vdW-DF2": -0.69, "RPBE": 0.29, "ωB97M-V": -0.87}, "agreement": "The slab's 4 methods with dispersion agree on the sign, and span 0.31 eV, or 31% of r²SCAN+rVV10's value. RPBE, without dispersion, has the opposite sign to r²SCAN+rVV10.", "zero_point_term_to_add_eV": {"r²SCAN+rVV10": 0.01}}, {"quantity": "reverse barrier", "definition": "The energy of the saddle less that of the path's end.", "eV": {"r²SCAN+rVV10": 0.2, "HSE06-D3(BJ)": 0.25, "rev-vdW-DF2": 0.14, "RPBE": 0.13, "ωB97M-V": 0.32}, "agreement": "The slab's 4 methods with dispersion span 0.18 eV, or 90% of r²SCAN+rVV10's value.", "zero_point_term_to_add_eV": {"r²SCAN+rVV10": -0.01}}, {"quantity": "largest rise", "definition": "Each method's own largest rise from one state to a later one, between the reactants and the products, among the states that it calculated. In r²SCAN+rVV10 it's from the path's start to the saddle.", "eV": {"r²SCAN+rVV10": 0.16, "HSE06-D3(BJ)": 0.07, "rev-vdW-DF2": 0.25, "RPBE": 0.29, "ωB97M-V": 0.0}, "agreement": "The slab's 4 methods with dispersion span 0.25 eV, or 156% of r²SCAN+rVV10's value.", "zero_point_term_to_add_eV": {"r²SCAN+rVV10": 0.0}}, {"quantity": "reaction energy", "definition": "The energy of the path's end less that of the reactants apart. It's negative where the step releases energy. The product is the minimum in which this path ends, and may not be the lowest.", "eV": {"r²SCAN+rVV10": -1.2, "HSE06-D3(BJ)": -1.24, "rev-vdW-DF2": -0.84, "RPBE": 0.16, "ωB97M-V": -1.19}, "agreement": "The slab's 4 methods with dispersion agree on the sign, and span 0.40 eV, or 33% of r²SCAN+rVV10's value. RPBE, without dispersion, has the opposite sign to r²SCAN+rVV10.", "zero_point_term_to_add_eV": {"r²SCAN+rVV10": 0.02}}, {"quantity": "reaction energy to the lowest product found", "definition": "The energy of the same bond's splitting, to the lowest product found, which DFT met as it tried other paths and adsorbed forms, and relaxed again. No path to that product was calculated. This case's series take this value. In it Br94 is bonded to Hf84; Br95 is bonded to O82.", "eV": {"r²SCAN+rVV10": -1.63, "HSE06-D3(BJ)": -1.72, "rev-vdW-DF2": -1.3, "RPBE": -0.42, "ωB97M-V": -1.67}, "agreement": "The slab's 4 methods with dispersion agree on the sign, and span 0.42 eV, or 26% of r²SCAN+rVV10's value. RPBE, without dispersion, has the same sign as r²SCAN+rVV10."}], "rate_constants": {"about": "log₁₀ of rates in s⁻¹ over one saddle at one site, by harmonic transition-state theory. Each takes its method's energies, and r²SCAN+rVV10's quantum vibrations of the atoms that the zero-point terms cover, with those under 50 cm⁻¹ raised to that. The spread is that of the methods with dispersion. It isn't the whole error, since tunnelling, other paths, anharmonic motion and the other atoms' entropy are left out. None is given where a barrier is too low for the theory, or from a molecule that the method binds by under 3kT. They haven't been checked against measurements, and aren't rates of growth or etching.", "tables": [{"of": "From the path's start over the saddle. The molecule can desorb instead, so this doesn't rank gases by how readily they react.", "rates": [{"celsius": 25, "log10_per_second": {"r²SCAN+rVV10": 9.8, "HSE06-D3(BJ)": 11.4, "rev-vdW-DF2": 8.4, "RPBE": null, "ωB97M-V": null}}, {"celsius": 250, "log10_per_second": {"r²SCAN+rVV10": 11.0, "HSE06-D3(BJ)": 11.9, "rev-vdW-DF2": 10.2, "RPBE": null, "ωB97M-V": null}}, {"celsius": 600, "log10_per_second": {"r²SCAN+rVV10": 11.6, "HSE06-D3(BJ)": 12.1, "rev-vdW-DF2": 11.1, "RPBE": null, "ωB97M-V": null}}]}, {"of": "Backwards from the path's end over the saddle.", "rates": [{"celsius": 25, "log10_per_second": {"r²SCAN+rVV10": 9.1, "HSE06-D3(BJ)": 8.2, "rev-vdW-DF2": 10.0, "RPBE": 10.3, "ωB97M-V": 7.0}, "spread_in_decades": 3.0}, {"celsius": 250, "log10_per_second": {"r²SCAN+rVV10": 10.5, "HSE06-D3(BJ)": 10.0, "rev-vdW-DF2": 11.0, "RPBE": 11.2, "ωB97M-V": 9.3}, "spread_in_decades": 1.7}, {"celsius": 600, "log10_per_second": {"r²SCAN+rVV10": 11.2, "HSE06-D3(BJ)": 10.9, "rev-vdW-DF2": 11.5, "RPBE": 11.6, "ωB97M-V": 10.5}, "spread_in_decades": 1.0}]}]}, "notes": ["In the potential, 2 of the 31 paths that were found reached the product with no saddle.", "The first search's path had its top at -0.58 eV from the reactants apart in r²SCAN+rVV10, and a saddle at which none of the step's bonds was clearly changing. So the search was repeated from another seed. This record gives the second path. The first's end, which may have reacted further, lies at -0.77 eV."], "states": {"about": "All of these are r²SCAN+rVV10's, unless a key names another method. An atom's number is its place in the cell, and a bonded neighbour is any atom within about 1.3 times the sum of the covalent radii, which at a saddle can be a mere contact. Energies count from the surface before the step, with any arriving gas far away. An imaginary wavenumber is from DFT's curvature along a direction that the optimiser's model gave, so its size is a lower limit. A slab's gap and edges are those of the whole thin slab at its k-points, surface states and underside included, so they aren't the material's own. Where a molecule has no bound empty level, its LUMO is a state of its box. The dipole is the whole cell's, and is positive where its positive end is on top.", "in_order": [{"state": "the surface before the step", "is": "a minimum", "bonded_neighbours_Å": {"Hf55": "O72 1.97, O70 2.03, O81 2.05, O51 2.15, O66 2.18, O44 2.28", "O72": "Hf55 1.97, Hf74 2.01"}, "bader_charges_e": {"Hf55": 2.67, "O72": -1.3}, "gap_eV": {"r²SCAN+rVV10": 4.29, "HSE06-D3(BJ)": 5.35}, "band_edges_from_the_vacuum_eV": {"r²SCAN+rVV10": {"highest_filled": -7.09, "lowest_empty": -2.8}, "HSE06-D3(BJ)": {"highest_filled": -7.79, "lowest_empty": -2.43}}, "dipole_e_Å": -0.37}, {"state": "the arriving gas", "is": "a molecule of Br₂", "lengths_Å": {"Br94–Br95": 2.29}, "bonded_neighbours_Å": {"Br94": "Br95 2.29", "Br95": "Br94 2.29"}, "bader_charges_e": {"Br94": 0.0, "Br95": 0.0}, "homo_lumo_gap_eV": {"r²SCAN+rVV10": 2.65, "HSE06-D3(BJ)": 3.71}}, {"state": "the adsorbed complex", "is": "a minimum off the path, the lowest that was found with the gas whole, which may lie at another site", "energy_eV": -0.95, "lengths_Å": {"Br94–Br95": 2.34, "Br95–Hf84": 2.72, "Br95–O83": 2.56}}, {"state": "the path's start", "is": "a minimum", "energy_eV": -1.16, "lengths_Å": {"Br94–Br95": 2.63, "Hf55–Br94": 4.34, "O72–Br95": 2.02}, "bonded_neighbours_Å": {"Hf55": "O70 1.99, O81 2.06, O72 2.15, O66 2.15, O51 2.17, O44 2.18, Br95 2.76", "O72": "Br95 2.02, Hf74 2.10, Hf55 2.15", "Br94": "Br95 2.63, Hf84 2.74", "Br95": "O72 2.02, Br94 2.63, Hf55 2.76"}, "bader_charges_e": {"Hf55": 2.66, "O72": -1.1, "Br94": -0.39, "Br95": 0.14, "sum over the atoms from the gas": -0.25}, "gap_eV": {"r²SCAN+rVV10": 2.81, "HSE06-D3(BJ)": 3.91}, "dipole_e_Å": -0.33}, {"state": "the saddle", "is": "a saddle", "energy_eV": -1.0, "lengths_Å": {"Br94–Br95": 3.21, "Hf55–Br94": 4.29, "O72–Br95": 1.86}, "imaginary_wavenumber_per_cm": 66, "bonded_neighbours_Å": {"Hf55": "O70 1.98, O81 2.04, O66 2.13, O44 2.14, O51 2.17, O72 2.19, Br95 2.91", "O72": "Br95 1.86, Hf74 2.17, Hf55 2.19", "Br94": "Hf84 2.59", "Br95": "O72 1.86, Hf55 2.91, Hf79 3.27"}, "bader_charges_e": {"Hf55": 2.66, "O72": -1.0, "Br94": -0.6, "Br95": 0.24, "sum over the atoms from the gas": -0.35}, "gap_eV": {"r²SCAN+rVV10": 2.28, "HSE06-D3(BJ)": 3.24}, "dipole_e_Å": -0.39}, {"state": "the path's end", "is": "a minimum", "energy_eV": -1.2, "lengths_Å": {"Br94–Br95": 3.79, "Hf55–Br94": 3.9, "O72–Br95": 1.83}, "bonded_neighbours_Å": {"Hf55": "O70 1.97, O81 2.01, O66 2.10, O44 2.13, O72 2.20, O51 2.21, Br95 3.31", "O72": "Br95 1.83, Hf55 2.20, Hf74 2.24", "Br94": "Hf84 2.55", "Br95": "O72 1.83, Hf79 2.98, Hf55 3.31"}, "bader_charges_e": {"Hf55": 2.67, "O72": -1.0, "Br94": -0.65, "Br95": 0.29, "sum over the atoms from the gas": -0.36}, "gap_eV": {"r²SCAN+rVV10": 2.14, "HSE06-D3(BJ)": 3.21}, "dipole_e_Å": -0.33}]}, "structures": {"about": "Positions in Å of the reacting groups and the atoms that hold them, with the vacuum along +z. The minima and saddles are r²SCAN+rVV10's. The slab is periodic in its plane, so two bonded atoms may be printed a cell apart.", "the path's start": "O44 5.76 4.42 13.65; O51 3.80 2.83 14.78; Hf55 5.11 4.27 15.74; O66 6.32 2.56 15.24; O70 6.26 5.78 16.33; O72 4.81 2.88 17.35; Hf74 4.90 1.10 16.24; Hf79 1.87 3.23 15.01; O81 3.50 5.37 15.07; Hf84 2.06 6.78 15.35; Br94 2.35 6.66 18.07; Br95 3.52 4.31 17.99", "the saddle": "O44 5.75 4.40 13.66; O51 3.82 2.76 14.85; Hf55 5.13 4.27 15.70; O66 6.34 2.58 15.26; O70 6.24 5.78 16.33; O72 4.86 2.89 17.37; Hf74 4.89 1.07 16.18; Hf79 1.89 3.24 15.05; O81 3.48 5.29 15.04; Hf84 2.09 6.78 15.40; Br94 2.60 6.91 17.93; Br95 3.32 3.79 17.93", "the path's end": "O44 5.76 4.42 13.65; O51 3.83 2.75 14.79; Hf55 5.12 4.32 15.68; O66 6.34 2.66 15.33; O70 6.26 5.79 16.32; O72 4.62 2.98 17.35; Hf74 4.88 1.11 16.15; Hf79 1.90 3.24 15.04; O81 3.46 5.24 15.00; Hf84 2.12 6.79 15.42; Br94 3.16 7.00 17.74; Br95 2.88 3.22 17.86"}, "notes_on_the_results": {"doubts": ["Another proposed path, which might be lower, came to nothing in DFT. It reacted in another way first."]}, "run_times": ["search for the step's paths with the learned potential PET-MAD and D3(BJ), 2 runs (95 atoms): 3,584 to 8,419 s each on 16 vCPUs (AMD EPYC).", "starts for a second search with the learned potential PET-MAD and D3(BJ), 2 runs (95 atoms): 262 to 378 s each on 8 vCPUs (AMD EPYC).", "searches for saddles and their ends with a learned potential, and not DFT, 2 runs (95 atoms): 84 to 123 s each on one shared H100.", "single points on a second search's paths with the learned potential PET-MAD and D3(BJ), 2 runs (95 atoms): 67 to 149 s each on 4 vCPUs (AMD EPYC).", "r²SCAN+rVV10 relaxation, with the learned potential PET-MAD choosing the steps, 12 runs (93 to 95 atoms): 36 to 298 s each on 16 vCPUs (AMD EPYC, AMD EPYC 9755, Intel Xeon, Intel Xeon 6975P-C).", "r²SCAN+rVV10 single point, with a search for lower electronic states, 18 runs (93 to 95 atoms): 78 to 497 s each on 16 vCPUs (AMD EPYC, AMD EPYC 9755, Intel Xeon, Intel Xeon 6975P-C, Intel Xeon Platinum 8259CL).", "r²SCAN+rVV10 relaxation of a molecule in the DFT code, with the learned potential PET-MAD choosing the steps (2 atoms): 21 s on 8 vCPUs (AMD EPYC).", "r²SCAN+rVV10 single point of a molecule in the DFT code, with a search for lower electronic states (2 atoms): 22 s on 8 vCPUs (AMD EPYC).", "r²SCAN+rVV10 search for saddles and their ends in the DFT code, with the learned potential PET-MAD choosing the steps, 2 runs (95 atoms): 1,446 to 5,713 s each on 16 vCPUs (AMD EPYC, Intel Xeon).", "rev-vdW-DF2 single point, with a search for lower electronic states, 2 runs (93 to 95 atoms): 45 to 190 s each on 16 vCPUs (AMD EPYC, Intel Xeon).", "RPBE single point, with a search for lower electronic states, 2 runs (93 to 95 atoms): 35 to 155 s each on 16 vCPUs (AMD EPYC, Intel Xeon).", "HSE06-D3(BJ) single point, with a search for lower electronic states, 2 runs (93 to 95 atoms): 19 to 21 s each on one H100.", "ωB97M-V single point, with a search for lower electronic states, 2 runs (93 to 95 atoms): 46 to 61 s each on one H100.", "rev-vdW-DF2 single point of a molecule in the DFT code, with a search for lower electronic states (2 atoms): 17 s on 8 vCPUs (AMD EPYC).", "RPBE single point of a molecule in the DFT code, with a search for lower electronic states (2 atoms): 7 s on 8 vCPUs (AMD EPYC).", "HSE06-D3(BJ) single point of a molecule in the DFT code, with a search for lower electronic states (2 atoms): 16 s on 8 vCPUs (AMD EPYC).", "ωB97M-V single point of a molecule in the DFT code, with a search for lower electronic states (2 atoms): 29 s on 8 vCPUs (AMD EPYC).", "rev-vdW-DF2 single points on 3 structures in the DFT code, with a search for lower electronic states, 2 runs (95 atoms): 144 to 417 s each on 16 vCPUs (AMD EPYC, Intel Xeon).", "RPBE single points on 3 structures in the DFT code, with a search for lower electronic states, 2 runs (95 atoms): 164 to 176 s each on 16 vCPUs (AMD EPYC, Intel Xeon).", "HSE06-D3(BJ) single points on 3 structures in the DFT code, with a search for lower electronic states (95 atoms): 1,455 s on 16 vCPUs (Intel Xeon).", "ωB97M-V single points on 3 structures in the DFT code, with a search for lower electronic states (95 atoms): 6,492 s on 16 vCPUs (AMD EPYC).", "r²SCAN+rVV10 force constants by finite differences in the DFT code, 7 runs (93 to 95 atoms): 526 to 1,235 s each on 16 vCPUs (AMD EPYC, AMD EPYC 9755, Intel Xeon).", "r²SCAN+rVV10 force constants by finite differences in the DFT code (2 atoms): 33 s on 8 vCPUs (AMD EPYC).", "HSE06-D3(BJ) single points on 3 structures in the DFT code, with a search for lower electronic states (95 atoms): 70 s on one H100.", "ωB97M-V single points on 3 structures in the DFT code, with a search for lower electronic states (95 atoms): 154 s on one H100."]}